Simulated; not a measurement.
{"formula": "InSbO3", "space_group": "R3m", "property": "spontaneous polarisation and its reversal", "method": {"name": "r²SCAN, with a search for a non-polar structure from which the Berry phase could be followed, at 0 K", "program": "The DFT code, with our own scripts for that search", "known_error": "In our tests on eight crystals a second program repeated the reference's energy within about 4 meV per atom, but those references all had sound paths to their crystals, and lay less than 200 meV per atom above them."}, "notes": ["The reference was relaxed with its symmetry held, and is given with its own axes, origin and order of sites.", "References were sought only in the crystal's primitive cell. An antipolar order that needs a larger cell wasn't tried, and could lie far lower, even below the crystal.", "The values leave out spin–orbit coupling.", "The remaining notes are on the crystal's structure and ground state.", "The gap in r²SCAN is typically 20 to 30% too narrow, by our tests."], "caution": "Some of these results are doubtful; see the notes after them.", "structure": {"cell": {"a": 5.961, "c": 7.694}, "sites": [["In", "3a", 0, 0, 0], ["Sb", "3a", 0, 0, 0.3898], ["O", "9b", 0.1853, 0.8147, 0.8895]], "relaxed_in": "r²SCAN", "starting_structure": "a calculated one from the Open Quantum Materials Database"}, "values": {"spontaneous_polarisation_μC_per_cm2": null, "switching_barrier_upper_bound_meV_per_atom": null, "polar_well_depth_upper_bound_meV_per_atom": null, "ideal_switching_field_upper_bound_MV_per_cm": null, "reference_energy_above_the_crystal_meV_per_atom": 751, "reference_structure": {"space_group": "Pm-3m", "cell": {"a": 4.116}, "sites": [["In", "1a", 0, 0, 0], ["Sb", "1b", 0.5, 0.5, 0.5], ["O", "3d", 0.5, 0, 0]]}}, "ground_state": {"method": "r²SCAN", "program": "dft", "energy_above_hull_meV_per_atom": 78, "magnetic_order": "none"}, "notes_on_the_results": {"notes": ["No polarisation or barrier is given. The reference is a non-polar structure halfway to the reversed crystal, but it has no gap, or one under 0.15 eV, in r²SCAN (whose gaps are usually too narrow). Each atom is taken straight to a nearby place of its kind in the reversed copy, so routes on which a group turns far, and most on which layers slide, aren't tried.", "The reference lies so high that it says little of how firmly the crystal is polar, and no depth is given for the polar well.", "The search went on to far references, which take a large shear, or a shift of over 1.2 Å for some atom or 0.56 Å as a root mean square. Their paths' values are printed only for comparison, since a real crystal may well not switch by so long a route.", "A far one, in space group R32, lies 499 meV per atom above the crystal. Its unrelaxed path's barrier is 499 meV per atom, and it carries 5.0 μC/cm²."]}, "run_times": {"this_property": ["r²SCAN relaxation, 6 runs (5 atoms): from 8 s (9×9×9 k-mesh, 2 steps) to 24 s (256 k-points, 5 steps) on 4 vCPUs (Intel Xeon), summing to 85 s.", "r²SCAN single point with band energies, 5 runs (5 atoms): from 9 s (500 k-points, bands at 5 k-points) to 20 s (500 k-points, bands at 387 k-points) on 4 vCPUs (Intel Xeon), summing to 64 s.", "r²SCAN single point (5 atoms, 9×9×9 k-mesh): 10 s on 4 vCPUs (Intel Xeon).", "r²SCAN single point with Berry-phase polarisation, 10 runs (5 atoms, 12×12×12 k-mesh): 19 to 52 s each on 4 vCPUs (Intel Xeon), summing to 6.3 min.", "Together these used 36 vCPU-minutes."]}}